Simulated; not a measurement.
{"step": "Cu(hfac)(vtms)* → Cu(CF3C(O)CC(CF3)O)(vtms)* + H*", "abbreviations": {"vtms": "vinyltrimethylsilane, SiC5H12", "hfac": "hexafluoroacetylacetonate, C5HO2F6"}, "face": "Cu(111)", "about": "Part of a network of reactions for the thermal atomic layer deposition of Cu on itself. The slab was cut from the crystal at rev-vdW-DF2's lattice (a = 3.608 Å), and is 6.2 Å thick, with its lowest 50% of atoms held. In rev-vdW-DF2's tests of this slab with Cl, CO and an adatom, a finer k-mesh than the energies' moved an energy of adsorption by up to 0.02 eV (1.4%), a wider cell (where the site was the same) by 0.03 eV (2.2%), and more held layers by 0.04 eV (3.0%), where the percentages are of those energies' mean size.", "method": "Plane-wave PAW DFT in our DFT code. rev-vdW-DF2 made the structures and vibrations, from starts that learned potentials proposed, and r²SCAN+rVV10, optB88-vdW and RPBE are single points on those structures. optB88-vdW is close kin to rev-vdW-DF2, so their agreement shows little, and RPBE has no dispersion, so it binds large fragments too weakly. A star marks what is adsorbed. Each fragment is alone in its cell on a clean face, where a film that grows is crowded and rough. Energies are electronic, with no zero-point energy unless they say so. The slab is Cu100, with its lowest 50 atoms held, in a cell of 1.41 nm² by 25 Å, with a dipole correction. Its k-mesh is 2×2 shifted for structures and 3×3 shifted for energies, which are extrapolated from a Gaussian smearing of 0.2 eV. Each energy had a search for lower electronic states. rev-vdW-DF2's also tested for a magnet, and the other methods have spin only where it found one. Wavenumbers are with the slab held still, so by the reduced mass the stretch of a bond to one of its atoms is too low, by up to about half where that atom is much the lighter. Reactants and products are each at their lowest found, and apart, from runs that aren't among those timed here. For a metal complex that any cycle doses, a whole silane, H2, O2, O3 and N2O, that is only among the forms in which it lands from the gas. Free molecules and solids were relaxed in rev-vdW-DF2 too, in cells and meshes of their own, and each method has one cutoff for them and the slab. Atoms count as bonded within 1.22 times the sum of their covalent radii plus 0.1 Å, and hollows of different stacking aren't told apart.", "search": "The learned potential PET-MAD began 18 scans and 40 guesses with the bonds half made, and refined the lowest, which it also tried at 24 other places. Another learned potential climbed from 32 copies of the lowest tops. DFT tried 4 of the lowest paths, and a lower one may exist. Moves between sites and conformers are taken to be faster than the step. One calculator jumped between all these structures, which is the likely cause of any warning on its trajectory's energy.", "known_errors": ["Against 15 barriers of small molecules on Ru, Rh, Ir and NiAl, derived from measurements (three are those of functionals that match molecular beams, one of them RPBE), the mean absolute error was 0.41 eV (46% of the mean size) in rev-vdW-DF2, 0.50 (55%) in r²SCAN+rVV10, 0.35 (39%) in optB88-vdW and 0.16 (18%) in RPBE. On average rev-vdW-DF2 put the 7 from the gas 0.56 eV (77%) too low, the 5 splittings on the surface 0.29 eV (31%) too low and the 3 recombinations 0.28 eV (22%) too high. In rev-vdW-DF2, 29 differences between them of over 0.2 eV (0.87 on average) were 58% off, and 86% had the right sign. So rev-vdW-DF2 missed our pass mark (0.2 eV and 25%, with differences under 50% off and 85% right in sign). RPBE met it. Trends between faces are barely tested. No measured case had a halogen, a precursor or a large ligand, or was on Mo or a silicide.", "In all 26 whole reactions that were checked against tabulated enthalpies (of metal halides, carbonyls and RuO₄), all four methods put the way from the gaseous precursor to the film too far uphill, by a mean 1.6 to 1.9 eV a molecule (47% to 57% of the mean size). Their spread doesn't show this error, and how it's shared among the steps is unknown.", "A random 162 steps were searched again on PET-MAD alone, about three times as hard and from another seed. In rev-vdW-DF2 its top was over 0.1 eV lower (about 14% of a typical barrier) in 24, and that much higher in 11. Only 10 of the lower ones were converged saddles that lead to the products, and those were at most 0.5 eV lower.", "As a test of the program alone, VASP made r²SCAN+rVV10 single points on the same structures for 1099 steps of smaller fragments without spin. Its barriers differed from our DFT code's by a mean 0.004 eV (0.6% of their mean size), and by at most 0.03."], "outcome": "The top is a saddle that was converged on DFT's forces, with a negative curvature along its mode. DFT relaxations from its two sides gave the structures before and after it. Those could stop at 0.05 eV/Å, so either may be a shelf and no true minimum.", "top_above_the_reactants_eV": {"rev-vdW-DF2": 2.2, "r²SCAN+rVV10": 2.02, "optB88-vdW": 2.4, "RPBE": 2.83, "range": "0.81 eV, 34% of their mean size (0.38 eV without RPBE)"}, "top_above_the_free_molecule_eV": {"rev-vdW-DF2": 0.99, "r²SCAN+rVV10": 0.33, "optB88-vdW": 0.83, "RPBE": 3.64, "range": "3.31 eV, 229% of their mean size (0.66 eV without RPBE)", "signs": "agree"}, "reaction_energy_eV": {"rev-vdW-DF2": 0.46, "r²SCAN+rVV10": 0.16, "optB88-vdW": 0.61, "RPBE": 0.82, "range": "0.66 eV, 129% of their mean size (0.45 eV without RPBE)", "signs": "agree"}, "rates": {"about": "By transition-state theory, at kT/h over the highest in free energy of the top and the two sides, with no tunnelling, diffusion or count of equivalent paths. Where two fragments meet, a constant is per site, and is to be multiplied by both coverages. The adsorbate's atoms vibrate harmonically on a rigid slab, with imaginary modes and those under 50 cm⁻¹ raised to that, which understates the entropy of what is loosely bound.", "°C": [200, 300, 400], "forward": {"rev-vdW-DF2_zero_point_change_to_the_top_eV": -0.24, "rev-vdW-DF2_prefactor_over_the_top_at_300_°C_per_s": "1.3e+12", "log10_rate_constant_per_s": {"rev-vdW-DF2": [-8.8, -5.1, -2.5], "r²SCAN+rVV10": [-6.9, -3.5, -1.1], "optB88-vdW": [-11.0, -6.9, -4.0], "RPBE": [-15.5, -10.6, -7.2], "range": [8.6, 7.1, 6.1], "range_without_RPBE": [4.1, 3.4, 2.9]}}, "backward": {"rev-vdW-DF2_zero_point_change_to_the_top_eV": -0.09, "rev-vdW-DF2_prefactor_over_the_top_at_300_°C_per_s": "1.0e+13", "log10_rate_constant_per_s": {"rev-vdW-DF2": [-4.6, -1.5, 0.7], "r²SCAN+rVV10": [-5.9, -2.6, -0.2], "optB88-vdW": [-5.3, -2.0, 0.3], "RPBE": [-7.5, -3.9, -1.3], "range": [2.9, 2.4, 2.0], "range_without_RPBE": [1.3, 1.1, 0.9]}}, "from_the_gas": {"about": "Of an ideal gas that is trapped at every collision, and then either leaves or takes this step, on 15 sites a nm².", "collisions_per_site_and_s_at_10_Pa": [4200.0, 3800.0, 3500.0], "log10_chance_per_collision": {"rev-vdW-DF2": [-13.9, -12.3, -11.2], "r²SCAN+rVV10": [-7.0, -6.6, -6.3], "optB88-vdW": [-12.3, -11.0, -10.0], "RPBE": [-42.2, -35.7, -31.0], "range": [35.2, 29.1, 24.7], "range_without_RPBE": [6.9, 5.7, 4.9]}}}, "in_rev-vdW-DF2": {"apart": {"Cu(hfac)(vtms)*": "Cu to 3 Cu", "Cu(CF3C(O)CC(CF3)O)(vtms)*": "Cu to 3 Cu; O to 1 Cu (×2); C to 2 Cu", "H*": "H to 3 Cu"}, "along_the_path": {"before": {"eV_against_the_top_on_the_structures_mesh": -2.14, "parting_C22–H23_Å": 1.09, "bonded": "Cu to 3 Cu"}, "top": {"eV_against_the_top_on_the_structures_mesh": 0.0, "parting_C22–H23_Å": 1.87, "bonded": "Cu to 1 Cu; C to 2 Cu; H to 1 Cu; C to 1 Cu; O to 1 Cu"}, "after": {"eV_against_the_top_on_the_structures_mesh": -0.76, "parting_C22–H23_Å": 3.13, "bonded": "Cu to 1 Cu; C to 2 Cu; H to 3 Cu; C to 1 Cu; O to 1 Cu"}}, "at_the_top": {"bonds_to_the_slab_Å": {"Cu1–Cu(s)": [2.71], "C22–Cu(s)": [2.06, 2.17], "H23–Cu(s)": [1.58], "C24–Cu(s)": [2.04], "O25–Cu(s)": [2.1]}, "own_bonds_Å": {"Cu1–C2": 2.02, "Cu1–C5": 2.05, "C2–C5": 1.39, "C5–Si7": 1.89, "Si7–C8": 1.88, "Si7–C12": 1.88, "Si7–C16": 1.88, "Cu1–O20": 2.0, "O20–C21": 1.26, "C21–C22": 1.44, "C22–C24": 1.5, "Cu1–O25": 1.97, "C24–O25": 1.36, "C24–C26": 1.53, "C26–F27": 1.35, "C26–F28": 1.37, "C26–F29": 1.35, "C21–C30": 1.55, "C30–F31": 1.36, "C30–F32": 1.35, "C30–F33": 1.35}, "bader_charge_e": -0.81, "bader_charges_e": {"Cu1": 0.69, "C2": -0.12, "C5": -0.74, "Si7": 2.79, "C8": -0.72, "C12": -0.7, "C16": -0.73, "O20": -1.09, "C21": 0.84, "C22": -0.31, "C24": 0.49, "O25": -1.05, "C26": 1.72, "F27": -0.65, "F28": -0.62, "F29": -0.64, "C30": 1.75, "F31": -0.63, "F32": -0.65, "F33": -0.61}, "work_function_eV": {"clean": 5.04, "with_it": 4.84}, "d_band_centre_of_the_bonded_atoms_when_clean_eV": -2.45, "largest_move_of_a_slab_atom_Å": 0.14, "wavenumbers_cm-1": "972i 26 32 38 41 45 47 52 56 60 65 78 90 95 100 121 137 145 147 152 167 175 176 199 203 212 229 236 245 262 293 328 338 359 387 409 430 451 471 485 487 500 553 562 564 601 628 639 648 669 671 682 684 718 747 749 753 816 831 839 842 938 946 953 994 1022 1054 1068 1094 1098 1109 1162 1207 1225 1238 1248 1249 1325 1391 1399 1404 1410 1413 1419 1439 1473 1518 2879 2907 2936 2943 2979 2989 3007 3008 3011 3017 3023 3070", "structure_Å": "Cu1 0.00 0.00 2.52; C2 1.47 1.02 3.44; H3 2.38 1.01 2.84; H4 1.53 0.50 4.40; C5 0.42 1.90 3.16; H6 0.58 2.56 2.28; Si7 -0.93 2.45 4.36; C8 -1.16 1.15 5.69; H9 -1.53 0.20 5.27; H10 -0.23 0.94 6.23; H11 -1.90 1.49 6.43; C12 -0.32 4.07 5.09; H13 -1.06 4.50 5.78; H14 0.62 3.93 5.65; H15 -0.14 4.82 4.30; C16 -2.53 2.75 3.42; H17 -2.90 1.81 2.96; H18 -2.37 3.49 2.61; H19 -3.31 3.14 4.08; O20 0.27 -1.86 3.19; C21 -0.35 -2.82 2.66; C22 -1.39 -2.70 1.67; H23 -2.65 -4.02 1.26; C24 -2.36 -1.58 1.90; O25 -1.88 -0.31 2.04; C26 -3.42 -1.81 2.98; F27 -4.08 -2.99 2.88; F28 -2.83 -1.80 4.21; F29 -4.35 -0.82 2.99; C30 0.02 -4.19 3.28; F31 1.34 -4.47 3.10; F32 -0.69 -5.23 2.81; F33 -0.20 -4.12 4.62; Cu(s) 1.01 0.34 0.02; Cu(s) -1.55 -4.05 0.13; Cu(s) -0.23 -1.91 0.03; Cu(s) -2.95 -1.79 -0.04; Cu(s) -1.54 0.39 0.08"}}, "notes": ["Whatever has over nine atoms other than H is in a wider cell than the rest. Each energy is taken against its own cell's clean slab.", "In RPBE the reactant lies above the free molecule at this structure, so that method's rates here mean little."], "run_times": ["a search for a fragment's poses with the learned potential PET-MAD (133 atoms): 3,437 s on 16 vCPUs (AMD EPYC).", "a search for a step's saddles with the learned potential PET-MAD (133 atoms): 1,080 s on 16 vCPUs (Intel Xeon).", "rev-vdW-DF2 search for a saddle and its ends in our DFT code, with the learned potential PET-MAD choosing the steps, 2 runs (133 atoms): 1,525 to 9,916 s each on 16 vCPUs (AMD EPYC, Intel Xeon).", "rev-vdW-DF2 relaxation of a slab in our DFT code (100 atoms): 52 s on 16 vCPUs (AMD EPYC).", "rev-vdW-DF2 single point on a slab in our DFT code, with a search for lower electronic states, 2 runs (100 atoms): 39 to 812 s each on 16 vCPUs (AMD EPYC, Intel Xeon).", "r²SCAN+rVV10 single point on a slab in our DFT code, with a search for lower electronic states, 2 runs (100 to 133 atoms): 264 to 1,025 s each on 16 vCPUs (AMD EPYC, Intel Xeon).", "optB88-vdW single point on a slab in our DFT code, with a search for lower electronic states, 2 runs (100 to 133 atoms): 194 to 393 s each on 16 vCPUs (Intel Xeon).", "RPBE single point on a slab in our DFT code, with a search for lower electronic states, 2 runs (100 to 133 atoms): 87 to 118 s each on 16 vCPUs (AMD EPYC, Intel Xeon).", "searches for saddles and their ends with a learned potential, and not DFT (133 atoms): 29 s on one shared H100.", "a run of our DFT code that needed more memory (133 atoms): 2,197 s on 16 vCPUs (Intel Xeon).", "rev-vdW-DF2 single point on a slab in our DFT code, with a search for lower electronic states (133 atoms): 359 s on 32 vCPUs (AMD EPYC).", "rev-vdW-DF2 force constants of an adsorbate by finite differences in our DFT code, 6 runs (133 atoms): 1,038 to 5,122 s each on 16 vCPUs (AMD EPYC, Intel Xeon)."]}